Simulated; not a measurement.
{"formula": "C16H14CoN8", "space_group": "P2_1/c", "property": "effective masses", "method": {"name": "r²SCAN+rVV10 without spin–orbit coupling or phonons, as the bare bands' conductivity masses, averaged over each edge's carriers at 300 K", "program": "The DFT code and BoltzTraP2 26.3.1"}, "notes": ["A carrier's mass is the harmonic mean over directions.", "The distance to the next band is the least at one k-point, among the states within 0.1 eV of the edge.", "A density-of-states mass is that of one band with both spins which would hold as many carriers.", "The moments are held in their order, which a real crystal may have lost at 300 K. Another order, even of nearly the same energy, can halve or double a heavy mass.", "Values are capped at 50 mₑ. A heavier mass is only rough, and the interpolation's noise can make it far too light.", "The remaining notes are on the crystal's structure and ground state.", "Without a U, the gap in r²SCAN+rVV10 of a compound with moments on an open d shell can be several times too narrow.", "r²SCAN+rVV10 can choose the wrong magnetic order, or give one to a crystal that really has none."], "caution": "Some of these results are doubtful; see the notes after them.", "structure": {"cell": {"a": 8.95, "b": 12.81, "c": 7.273, "beta": 101.58}, "sites": [["Co", "2a", 0, 0, 0], ["C", "4e", 0.1032, 0.2262, 0.0387], ["C", "4e", 0.1681, 0.5984, 0.8929], ["C", "4e", 0.1813, 0.596, 0.205], ["C", "4e", 0.1985, 0.1886, 0.5837], ["C", "4e", 0.3032, 0.112, 0.1183], ["C", "4e", 0.3542, 0.2041, 0.6502], ["C", "4e", 0.4059, 0.1929, 0.1666], ["C", "4e", 0.4619, 0.1148, 0.6995], ["N", "4e", 0.1166, 0.5769, 0.7372], ["N", "4e", 0.1448, 0.5706, 0.3439], ["N", "4e", 0.1539, 0.1278, 0.0558], ["N", "4e", 0.2331, 0.6276, 0.0605], ["H", "4e", 0.0185, 0.735, 0.5121], ["H", "4e", 0.1509, 0.1104, 0.5697], ["H", "4e", 0.3391, 0.0312, 0.1296], ["H", "4e", 0.4079, 0.0505, 0.76], ["H", "4e", 0.497, 0.0856, 0.5731], ["H", "4e", 0.4351, 0.6387, 0.702], ["H", "4e", 0.5254, 0.1761, 0.2198]], "relaxed_in": "r²SCAN+rVV10", "starting_structure": "a measured one from the Crystallography Open Database"}, "values": {"electron_mass_mₑ": 4.8, "electron_masses_by_direction_mₑ": {"along c": 2.4, "along b": 6.7, "normal to the bc plane": 21}, "electron_density_of_states_mass_mₑ": 2.6, "effective_density_of_conduction_states_at_300_K_per_cm3": 1.1e+20, "conduction_bottom_at": "Γ", "distance_to_the_next_conduction_band_of_its_spin_eV": 0.0, "distance_to_the_conduction_bottom_of_the_other_spin_eV": 1.35, "hole_mass_mₑ": 3.2, "hole_masses_by_direction_mₑ": {"along c": 1.1, "along b": "over 50", "normal to the bc plane": "over 50"}, "hole_density_of_states_mass_mₑ": 5.5, "effective_density_of_valence_states_at_300_K_per_cm3": 3.3e+20, "valence_top_at": "Γ", "distance_to_the_next_valence_band_of_its_spin_eV": 0.0, "distance_to_the_valence_top_of_the_other_spin_eV": 0.51}, "ground_state": {"method": "r²SCAN+rVV10", "program": "dft", "energy_above_hull_meV_per_atom": 227, "magnetic_order": "ferromagnetic", "kind_of_order_is_decided_in_this_method": false}, "notes_on_the_results": {"notes": ["Holes, whose edge lies at Γ: 1.07 mₑ along c, 670 along b and 950 normal to the bc plane, with a harmonic mean of 3.19. Their density-of-states mass, that of one band with both spins which would hold as many carriers as all their valleys do, is 5.55 mₑ. At the edge's own wavevector, the next band of its spin lies 0.01 eV lower. Among the states within 0.1 eV of the edge, that vertical distance falls to zero. The other spin's edge lies about 0.51 eV lower.", "The gap of these bands, 1.29 eV, is well under HSE06's, 3.64, but HSE06 can overstate the gaps of such compounds, so either may be the nearer.", "The remaining notes are on the crystal's structure and ground state.", "The magnetic order is undecided, since the lowest states are too close to rank with confidence. The spins lie 7.3 Å or more apart and hardly couple, so they would be paramagnetic at all but the lowest temperatures.", "The gap depends on the order: in r²SCAN+rVV10 and on the same k-points, another state, with opposed spins and no net moment, has a gap that is 0.25 eV wider."], "on_the_method": {"known_error": "We have no test on magnets or on bands as narrow as its electrons' and holes', whose masses depend strongly on the functional, and whose real carriers often hop as small polarons."}}, "run_times": {"this_property": ["r²SCAN+rVV10 single point with band energies, 5 runs (78 atoms, 48 k-points, spin-polarised): from 68 s (bands at 24 k-points) to 3.5 min (bands at 320 k-points) on 16 vCPUs (AMD EPYC), summing to 13 min.", "BoltzTraP2, band interpolation and Boltzmann transport (78 atoms, 6 bands, 409 irreducible k-points): 3 s on 4 vCPUs (Intel Xeon).", "Together these used 3.6 vCPU-hours."]}}